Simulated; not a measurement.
{"formula": "Sc6Zn2In", "space_group": "Immm", "property": "plasma frequency and Fermi velocity", "method": {"name": "r²SCAN", "program": "The DFT code and BoltzTraP2 26.3.1", "known_error": "In our tests on 28 metals, its plasma frequencies missed the measured ones by 13% in the median and were mostly too high, most of all in the magnets Fe and FeSn, at 1.7 and 2.6 times the measured."}, "notes": ["BoltzTraP2 interpolated the bands from 244 irreducible k-points. The sums over the Fermi surface are at 300 K, without spin–orbit coupling. The plasma frequency is Drude's, unscreened. All electrons are taken to have one mean free path λ, which isn't calculated. Correlations that make electrons heavier are left out."], "values": {"plasma_frequency_eV": 1.71, "rms_fermi_velocity_1e5_m_per_s": 1.86, "resistivity_times_mean_free_path_1e-16_ohm_m2": 33.9, "lowest_plasma_frequency_eV": 0.98, "highest_plasma_frequency_eV": 2.36, "resistivity_times_mean_free_path_along_best_axis_1e-16_ohm_m2": 19.6, "resistivity_times_mean_free_path_along_worst_axis_1e-16_ohm_m2": 82.3}, "structure": {"cell": {"a": 9, "b": 8.978, "c": 9.834}, "sites": [["Sc", "8l", 0, 0.2051, 0.183], ["Sc", "8m", 0.2941, 0, 0.2394], ["Sc", "8n", 0.3102, 0.2816, 0], ["Zn", "4e", 0.1452, 0, 0], ["Zn", "4i", 0, 0, 0.3774], ["In", "2b", 0, 0.5, 0.5], ["In", "2d", 0.5, 0, 0.5]], "relaxed_in": "r²SCAN", "starting_structure": "a calculated one from the Alexandria database"}, "ground_state": {"method": "r²SCAN", "program": "dft", "energy_above_hull_meV_per_atom": 58, "magnetic_order": "none"}, "notes_on_the_results": {"notes": ["The plasma frequency is 2.36 eV along c, 1.51 along a and 0.98 along b, with a root mean square of 1.71. On their own k-mesh, these sums have 0.71 states per eV and atom at the Fermi level.", "The resistivity times λ is 19.6 × 10⁻¹⁶ Ω m² along c, 39.3 along a and 82.3 along b, with a harmonic mean of 33.9."]}, "run_times": {"this_property": ["r²SCAN single point with band energies, 5 runs (18 atoms, 108 k-points): from 14 s (bands at 38 k-points) to 47 s (bands at 244 k-points) on 16 vCPUs, summing to 2.8 min.", "BoltzTraP2, band interpolation and Boltzmann transport, 3 runs (18 atoms, 12 bands): from 4 s (38 irreducible k-points) to 5 s (244 irreducible k-points) on 4 vCPUs (AMD EPYC), summing to 13 s.", "Together these used 46 vCPU-minutes."]}}